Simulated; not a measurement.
{"formula": "Hf3Zr2Si4", "space_group": "P2_1/c", "property": "plasma frequency and Fermi velocity", "method": {"name": "r²SCAN", "program": "The DFT code and BoltzTraP2 26.3.1", "known_error": "In our tests on 28 metals, its plasma frequencies missed the measured ones by 13% in the median and were mostly too high, most of all in the magnets Fe and FeSn, at 1.7 and 2.6 times the measured."}, "notes": ["BoltzTraP2 interpolated the bands from 490 irreducible k-points. The sums over the Fermi surface are at 300 K, without spin–orbit coupling. The plasma frequency is Drude's, unscreened. All electrons are taken to have one mean free path λ, which isn't calculated. Correlations that make electrons heavier are left out."], "values": {"plasma_frequency_eV": 3.02, "rms_fermi_velocity_1e5_m_per_s": 3.61, "resistivity_times_mean_free_path_1e-16_ohm_m2": 20.3, "lowest_plasma_frequency_eV": 2.6, "highest_plasma_frequency_eV": 3.56, "resistivity_times_mean_free_path_along_best_axis_1e-16_ohm_m2": 14.7, "resistivity_times_mean_free_path_along_worst_axis_1e-16_ohm_m2": 26.4}, "structure": {"cell": {"a": 7.054, "b": 7.065, "c": 6.84, "beta": 108.41}, "sites": [["Hf", "2a", 0, 0, 0], ["Hf", "4e", 0.252, 0.1804, 0.7539], ["Zr", "4e", 0.3074, 0.6744, 0.9306], ["Si", "4e", 0.0134, 0.6243, 0.1284], ["Si", "4e", 0.4214, 0.0286, 0.1395]], "relaxed_in": "r²SCAN", "starting_structure": "a calculated one from the Alexandria database"}, "ground_state": {"method": "r²SCAN", "program": "dft", "energy_above_hull_meV_per_atom": 0, "magnetic_order": "none"}, "notes_on_the_results": {"notes": ["The plasma frequency is 3.56 eV at 11° from a, 2.81 along b and 2.60 at 11° from the normal to the ab plane, with a root mean square of 3.02. On their own k-mesh, these sums have 0.48 states per eV and atom at the Fermi level.", "The resistivity times λ is 14.7 × 10⁻¹⁶ Ω m² at 11° from a, 24.0 along b and 26.4 at 11° from the normal to the ab plane, with a harmonic mean of 20.3."]}, "run_times": {"this_property": ["r²SCAN single point with band energies, 5 runs (18 atoms, 144 k-points): from 20 s (bands at 75 k-points) to 68 s (bands at 490 k-points) on 16 vCPUs (AMD EPYC), summing to 4.0 min.", "BoltzTraP2, band interpolation and Boltzmann transport, 3 runs (18 atoms, 8 bands): from 2 s (75 irreducible k-points) to 3 s (490 irreducible k-points) on 4 vCPUs (AMD EPYC), summing to 8 s.", "Together these used 65 vCPU-minutes."]}}